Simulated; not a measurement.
{"property": "capture of carriers at a defect's level", "host": "monoclinic HfO₂", "formula": "HfO2", "space_group": "P2_1/c", "defect": "Zr on a site of Hf next to an interstitial H", "symbol": "Zr_Hf–H_i", "level": "(+1/0)", "series": ["Capture at the levels of Zr_Hf–H_i in monoclinic HfO₂", "Capture at the (+1/0) level of Zr_Hf in monoclinic HfO₂, alone and with a neighbouring defect", "Capture at the (+1/0) level of H_i in monoclinic HfO₂, alone and with a neighbouring defect"], "method": "Every value is calculated by DFT, and not measured, in our plane-wave PAW DFT code. Each is under its method's name: the screened hybrid HSE06; DD-r²SCAN, which is r²SCAN with a share of 1/ε∞ = 0.22 of unscreened exact exchange; the middle-range hybrid HISS; or plain r²SCAN, whose gap is too narrow. The cell has 144 sites, on r²SCAN's lattice, with one mean-value k-point and smooth cutoffs centred on 510 eV (HSE06 and HISS) and 540 eV (DD-r²SCAN and r²SCAN). Each charge's start came from a search of many sites, shapes and spins in r²SCAN and HSE06, on an earlier build. HSE06 relaxed those starts. To find two states that a downhill path joins, one charge's structure is then given the other charge and relaxed. Each method relaxed both states at those spins, and followed each along the line through the minima, with closed shells kept unpolarised. Lower electronic states were searched for at both minima's structures, and not at the other points. The points take a looser SCF tolerance than the default, which moved a test's energy by under 0.2 meV. Where the carrier leaves its orbital on the defect, the difference of the two curves is extended as a straight line. Levels have Kumagai and Oba's correction (Phys. Rev. B 89, 195205), and count from that method's own band edges. The ions beyond the cell are added, as a second vibration that a point charge displaces, to the relaxation energies, Huang–Rhys factors, light, barriers and cross-sections. Cross-sections follow Alkauskas, Yan and Van de Walle (Phys. Rev. B 90, 075202), on each method's anharmonic curves. All take HSE06's electron–phonon coupling with the bands within 26 meV of the edge, uncorrected for the cell's charge, and a point charge's Sommerfeld factor at HSE06's harmonic mean mass. That analysis is by our own code. There is no spin–orbit coupling, dispersion term, vibrational entropy or narrowing of the gap by vibrations.", "lab_check": {"result": "This kind missed most of the marks that were set before it was compared with measurements. Only its levels passed. The figures are HSE06's, mostly for Si, Ge and GaN, and no gate oxide or silicon nitride was checked.", "levels": "Passed in HSE06 and DD-r²SCAN, and missed in the other two. 55 of 57 were found, and missed by 0.13 eV on average (10% of the gap), and by up to 0.67. DD-r²SCAN's missed by 0.13, HISS's by 0.18 and r²SCAN's by 0.28. Differences within a host missed by 0.14 eV, which is 90% of their mean size, though those over 0.2 eV had the right sign in 93% of pairs. The only three in oxides (Ga₂O₃ and ZnO) were all about 0.4 eV too shallow (34 to 71% of their depth). HSE06's gaps of GaN and AlN are 8% too narrow, and the other hybrids' 5 to 16% too wide. Oxides' gaps may be further off.", "relaxation_energies": "Missed. 20 were too large by 0.17 eV on average (53% of the measured mean), as an offset and not a factor, and the other hybrids' were larger still. In GaN about 0.07 eV of that comes from how the measured ones are defined. Changes within a host were good to 28%, and those over 0.1 eV had the right sign in 96% of pairs. Ten phonon energies were 37% too low, largely as they leave out the ions beyond the cell.", "light": "Missed. All 16 energies were too low, by 0.45 eV on average (17%; DD-r²SCAN's missed by 12% and HISS's by 11%) and by up to 1.3 in ZnO, though changes over 0.2 eV within a host all had the right sign. Ten widths in GaN were within 11% on average, but their order was unreliable.", "cross_sections": "Missed badly. 30 of 44 got a value. The 16 that release under three times their relaxation energy were off by a median factor of 10, and by up to 10⁵. The other 14 were off by a median factor of about 6,000, and by up to 10¹⁰ or more, nearly all too low, as were all 7 at attractive centres.", "barriers": "Missed. The cross-sections' own had a value for only 11, which missed by 0.02 eV on average, or as much as their size. Of the 16 classical barriers on the curves, 8 were under 0.1 eV, and the rest were 0.12 to 2.3 eV. So a high barrier or a small cross-section here doesn't show that the real capture is slow."}, "known_error": "A random sample, of 69 levels of 25 defects, was repeated in HSE06 in a cell about twice as large, at one k-point. In gaps over 2 eV the levels moved by 0.3% of the gap on average, the relaxation energies by 1.5% of their mean and the barriers by 5% of theirs. In narrower gaps those were 1.3%, 7% and 27%, the last mostly in a few cases. Cross-sections typically moved under twofold, but at worst by over 10⁵ (in Ge). By the later, fuller set of those repeats, about one in nine distances between the minima, and one in seven Huang–Rhys factors, moved by 10% or more. Searching 26 crossings in all coordinates changed their barriers by about 20% of their mean, and lowered 5 by over 0.1 eV. In a small cell, VASP's HSE06 repeated 172 sums of the two relaxation energies to 0.3% of their mean in the wider gaps, and to 0.5% in the narrower. In one more it ended in another electronic state, and was 55% higher. A barrier that rests on an extended curve is rough. Searching 61 defects again, with three times the random moves, found a lower state at 7 of their 183 stable charges (4%).", "definitions": "Q is the mass-weighted distance along the straight line from the higher charge's minimum (x = 0) to the lower's (x = 1). A charge's relaxation energy is its energy at the other's structure above its own minimum. Its phonon energy is from the cell's curvature along Q about that minimum, and its Huang–Rhys factor counts the phonons in its relaxation. A barrier on the curves is the least classical energy at which the two states meet, with the carrier at its band's edge. Tunnelling or a crossing off the line can make a real activation energy far lower, and a repulsive centre's field adds to it. Marcus's is (released − λ)²/4λ, for the mean relaxation energy λ, where the two are within twofold. A capture is inverted if it releases more than the final charge's relaxation energy. Light's energies are vertical ones, between the level and that band's edge. They're given where they lie in the gap and both charges keep the carrier on the defect, and don't show that it glows. A width is at half height, for a Gaussian. It takes one vibration along the line for all those in the cell, and so is narrower than they would give wherever soft and stiff ones both take part. A cross-section is for direct capture by many phonons alone, into one final structure, and is the coefficient over √(3kT/m), with the density-of-states mass. It leaves out capture through excited or hydrogen-like states, other vibrations, Auger capture and light, so a real one can be far larger. The carrier is taken to be in its band, though many oxides trap holes by themselves. A host's atom between the sites, with an empty site beside it, has sometimes just swung aside by about 1 Å, with its bonds whole. A small v is a vacancy.", "notes_with_values_in_HSE06_unless_they_name_another_method": ["In this host HSE06 traps a hole with no defect, about 0.11 eV from its band's edge. So a defect binds one only by as much as its level is deeper than that.", "Some of these results are doubtful; see the notes after them."], "band_gap_eV": {"HSE06": 5.72, "DD-r²SCAN": 6.58, "HISS": 6.58, "r²SCAN": 4.59}, "level_above_valence_band_eV": {"HSE06": 5.14, "DD-r²SCAN": 5.62, "HISS": 5.81, "r²SCAN": 4.31}, "distance_between_the_minima_u½Å": {"HSE06": 1.91, "DD-r²SCAN": 1.93, "HISS": 1.8, "r²SCAN": 1.81}, "longest_move_of_an_atom_Å": {"HSE06": 0.18, "DD-r²SCAN": 0.18, "HISS": 0.17, "r²SCAN": 0.17}, "part_of_each_relaxation_energy_from_ions_beyond_the_cell_eV": 0.28, "states": [{"charge": 1, "net_spin_μB": 0, "structure_in_HSE06": "One Zr lies on a 7-fold site of Hf, with 7 O at 2.07 to 2.20 Å and 1 H at 2.35 Å. One H lies between the sites, with 1 O at 0.97 Å. Those two atoms are 2.35 Å apart.", "relaxation_energy_eV": {"HSE06": 0.96, "DD-r²SCAN": 1.01, "HISS": 1.03, "r²SCAN": 0.85}, "phonon_energy_meV": {"HSE06": 40, "DD-r²SCAN": 41, "HISS": 45, "r²SCAN": 38}, "Huang_Rhys_factor": {"HSE06": 20.0, "DD-r²SCAN": 21.0, "HISS": 20.0, "r²SCAN": 18.0}}, {"charge": 0, "net_spin_μB": 1, "structure_in_HSE06": "One Zr lies on a 7-fold site of Hf, with 7 O at 2.13 to 2.25 Å and 1 H at 2.34 Å. One H lies between the sites, with 1 O at 0.98 Å. Those two atoms are 2.34 Å apart.", "relaxation_is_a_rough_one_from_an_extended_curve_in": "HSE06, DD-r²SCAN and r²SCAN", "relaxation_energy_eV": {"HSE06": 0.77, "DD-r²SCAN": 0.85, "HISS": 0.88, "r²SCAN": 0.64}, "phonon_energy_meV": {"HSE06": 36, "DD-r²SCAN": 38, "HISS": 42, "r²SCAN": 32}, "Huang_Rhys_factor": {"HSE06": 17.0, "DD-r²SCAN": 18.0, "HISS": 18.0, "r²SCAN": 14.0}}], "electron_capture": {"reaction": "Zr_Hf–H_i(+1) + e⁻ → Zr_Hf–H_i(0)", "centre": "attractive", "energy_released_eV": {"HSE06": 0.58, "DD-r²SCAN": 0.96, "HISS": 0.77, "r²SCAN": 0.28}, "barrier_rests_on_an_extended_curve_in": "HSE06, DD-r²SCAN and r²SCAN", "barrier_on_the_curves_eV": {"HSE06": 0.01, "DD-r²SCAN": 0.0, "HISS": 0.0, "r²SCAN": 0.06}, "Marcus's_barrier_eV": {"HSE06": 0.02, "DD-r²SCAN": 0.0, "HISS": 0.01, "r²SCAN": 0.07}, "absorbed_light_that_frees_the_carrier_eV": {"HSE06": 1.54, "DD-r²SCAN": 1.98, "HISS": 1.8, "r²SCAN": 1.13}, "doubts_on_the_cross_section": "A value over 2.7e-14 cm² passes what s-wave scattering allows at 300 K, so it only shows that the capture is very fast.", "direct_multiphonon_cross_section_at_300_K_cm²": {"HSE06": 6.8e-13, "DD-r²SCAN": 9.9e-13, "HISS": 8.3e-13, "r²SCAN": 1.4e-13}, "its_range_among_the_hybrids_in_decades": 0.2, "in_HSE06": {"coupling_eV_per_u½Å": 0.095, "coupling_taken_at": "Zr_Hf–H_i(0)", "Sommerfeld_factor_at_300_K": 10.0, "coefficient_at_300_K_cm³_per_s": 6.4e-06, "cross_section_cm²": {"150 K": 1.5e-12, "450 K": 4.2e-13}, "its_activation_energy_near_300_K_eV": -0.03}}, "hole_capture": {"reaction": "Zr_Hf–H_i(0) + h⁺ → Zr_Hf–H_i(+1)", "centre": "neutral", "energy_released_eV": {"HSE06": 5.14, "DD-r²SCAN": 5.62, "HISS": 5.81, "r²SCAN": 4.31}, "barrier_on_the_curves_eV": {"HSE06": "over 2.5", "DD-r²SCAN": "over 2.5", "HISS": "over 2.5", "r²SCAN": "over 2.5"}, "Marcus's_barrier_eV": {"HSE06": "over 2.5", "DD-r²SCAN": "over 2.5", "HISS": "over 2.5", "r²SCAN": "over 2.5"}, "emitted_light_eV": {"HSE06": 4.18, "DD-r²SCAN": 4.6, "HISS": 4.78, "r²SCAN": 3.46}, "its_width_at_0_K_eV": {"HSE06": 0.54, "DD-r²SCAN": 0.55, "HISS": 0.56, "r²SCAN": 0.52}, "doubts_on_the_cross_section": "In HSE06 the capture releases over three times its relaxation energy, where one vibration gives far too little, and other routes usually take over.", "direct_multiphonon_cross_section_at_300_K_cm²": {"HSE06": "under 1e-24", "DD-r²SCAN": "under 1e-24", "HISS": "under 1e-24", "r²SCAN": "under 1e-24"}, "in_HSE06": {"coupling_eV_per_u½Å": 0.0089, "coupling_taken_at": "Zr_Hf–H_i(0)", "Sommerfeld_factor_at_300_K": 1.0}}, "agreement_between_methods": {"the_level_lies": {"in the gap's upper half": "HSE06, DD-r²SCAN, HISS and r²SCAN"}, "the_lower_barrier_on_the_curves_is": {"the electron's": "HSE06, DD-r²SCAN, HISS and r²SCAN"}, "the_electron's_capture_is": {"not inverted": "HSE06, HISS and r²SCAN", "inverted": "DD-r²SCAN"}, "the_hole's_capture_is": {"inverted": "HSE06, DD-r²SCAN, HISS and r²SCAN"}, "range_of_λ_among_the_hybrids_as_percent_of_its_mean": 10}, "atoms_in_HSE06": {"orbital_that_takes_the_carrier": "By Löwdin's projections at x = 0.5 and one k-point, which can make like atoms differ, it has 52% on Zr1 (mostly d) and 9% on Hf4 (mostly d), and 4% on the half of the atoms that is furthest from the defect.", "bonds_and_near_distances_that_change_most_Å_from_+1_to_0": ["O3–Hf5 2.260 → 2.135", "O3–Zr1 2.075 → 2.171", "O4–Zr1 2.123 → 2.216", "O7–Zr1 2.189 → 2.250", "O2–Zr1 2.077 → 2.138", "Hf3–O2 2.081 → 2.029"], "columns": "atom | place at x = 0, in Å from the defect's middle | move to x = 1, in Å | moments at x = 0 and 1, in μB | Bader charges likewise", "nearest_atoms": ["Zr1 | -1.16 -0.11 0.17 | -0.01 -0.05 0.04 | 0.00 0.50 | 2.72 2.36", "H1 | 1.16 0.11 -0.17 | -0.04 -0.05 -0.03 | 0.00 0.01 | 0.60 0.60", "O1 | 0.80 0.88 0.30 | 0.02 -0.03 -0.01 | 0.00 0.01 | -1.33 -1.34", "O2 | 0.20 -1.51 -0.55 | 0.07 0.00 -0.05 | 0.00 0.03 | -1.36 -1.38", "O3 | -2.61 -1.21 1.17 | -0.15 0.00 0.10 | 0.00 0.05 | -1.39 -1.43", "O4 | -1.66 1.40 -1.24 | -0.02 0.01 -0.03 | 0.00 0.01 | -1.40 -1.41", "O5 | -0.27 -0.70 2.05 | -0.01 -0.01 0.03 | 0.00 0.01 | -1.36 -1.37", "O6 | -2.16 -1.12 -1.45 | -0.02 -0.01 -0.04 | 0.00 0.03 | -1.40 -1.42", "O7 | -2.08 1.48 1.37 | -0.04 0.04 0.02 | 0.00 0.02 | -1.40 -1.41", "O8 | 2.53 -1.16 1.14 | 0.01 -0.01 0.00 | 0.00 0.00 | -1.41 -1.42", "O9 | 2.97 -1.07 -1.46 | 0.02 0.00 -0.01 | 0.00 0.00 | -1.42 -1.42", "Hf1 | 1.48 0.34 2.40 | -0.01 0.00 -0.01 | 0.00 0.01 | 2.77 2.76", "Hf2 | 1.97 2.63 -0.31 | -0.01 -0.02 0.01 | 0.00 0.00 | 2.78 2.77", "O10 | 1.18 1.90 -2.17 | 0.00 0.00 0.00 | 0.00 0.00 | -1.36 -1.36", "Hf3 | 1.90 -2.66 -0.26 | 0.00 0.00 -0.02 | 0.00 0.02 | 2.77 2.75", "Hf4 | -3.25 -2.68 -0.27 | 0.06 0.04 0.02 | 0.00 0.11 | 2.77 2.71", "Hf5 | -3.67 0.38 2.37 | 0.01 0.00 0.00 | 0.00 0.03 | 2.77 2.76"]}, "curves_in_HSE06": {"columns": "x | Q in u½Å | the cell's energy in eV above its own minimum, of Zr_Hf–H_i(+1) | of Zr_Hf–H_i(0). Brackets mark a point that the curve leaves out, as one charge's electrons are changing their state there or before it, and a dash one that wasn't obtained.", "points": ["-1.92 | -3.67 | 2.604 | –", "-1.42 | -2.71 | 1.403 | –", "-0.93 | -1.78 | 0.602 | –", "-0.45 | -0.86 | 0.141 | (0.653)", "0.00 | 0.00 | 0.000 | (0.432)", "0.25 | 0.48 | 0.043 | 0.280", "0.50 | 0.95 | 0.170 | 0.134", "0.75 | 1.43 | 0.382 | 0.035", "1.00 | 1.91 | 0.677 | 0.000", "1.50 | 2.87 | 1.521 | 0.153", "1.99 | 3.80 | 2.654 | 0.608", "2.49 | 4.76 | 4.132 | 1.403", "3.02 | 5.77 | 6.015 | 2.601"]}, "repeats": {"HSE06_in_96_sites_at_one_k_point": {"note": "A relaxation energy is a rough one, from an extended curve.", "level_above_valence_band_eV": 5.14, "distance_u½Å": 1.83, "relaxation_energies_eV": [0.96, 0.79], "barriers_eV": {"electron": 0.02, "hole": "over 2.5"}}, "HSE06_in_288_sites_at_one_k_point": {"note": "A relaxation energy is a rough one, from an extended curve.", "level_above_valence_band_eV": 5.14, "distance_u½Å": 2.06, "relaxation_energies_eV": [0.96, 0.75], "barriers_eV": {"electron": 0.01, "hole": "over 2.5"}, "cross_sections_at_300_K_cm²": {"electron": 7.4e-13, "hole": "under 1e-24"}}}, "host_crystal": {"primitive_cell_Å": ["5.1136 0.0000 -0.0068", "0.0000 5.1816 0.0000", "-0.8647 0.0000 5.2237"], "supercell_matrix": [[-1, 2, -1], [1, 2, 1], [2, -1, -1]], "nearest_image_Å": 12.4, "means_over_directions_in_r²SCAN": {"optical_permittivity": 4.55, "static_permittivity": 17.6, "mean_longitudinal_optical_phonon_meV": 83}, "masses_of_one_band_and_valley_in_HSE06": {"electron": {"density_of_states": 1.6, "harmonic_mean": 1.3}, "hole": {"density_of_states": 3.1, "harmonic_mean": 2.7}}}, "notes_on_the_results": {"notes_with_values_in_HSE06_unless_they_name_another_method": ["Zr_Hf–H_i(0) is never the lowest charge (a negative U), by at least 1.13 eV: +1 and -1 are equal at 4.03 eV from the valence band's edge."]}, "run_times": ["HSE06 relaxation and search for lower electronic states in our DFT code, 2 runs (145 atoms): 30 s each on one H200.", "HSE06 relaxation and search for lower electronic states in our DFT code (145 atoms): 31 s on one H100.", "HSE06 in our DFT code: both charges' relaxations, the points of both curves, and the searches for lower electronic states, 3 runs (97 to 289 atoms): 140 to 733 s each on one H200.", "HSE06 relaxation of the perfect supercell, and band edges in the primitive cell, in our DFT code, 3 runs (96 to 288 atoms): 12 to 42 s each on one H200.", "HSE06 electron–phonon couplings with the band edges in our DFT code, 2 runs (145 to 289 atoms): 166 to 676 s each on one H200.", "DD-r²SCAN in our DFT code: both charges' relaxations, the points of both curves, and the searches for lower electronic states (145 atoms): 266 s on one H200.", "DD-r²SCAN relaxation of the perfect supercell, and band edges in the primitive cell, in our DFT code (144 atoms): 17 s on one H200.", "HISS in our DFT code: both charges' relaxations, the points of both curves, and the searches for lower electronic states (145 atoms): 300 s on one H200.", "HISS relaxation of the perfect supercell, and band edges in the primitive cell, in our DFT code (144 atoms): 49 s on one H200.", "r²SCAN in our DFT code: both charges' relaxations, the points of both curves, and the searches for lower electronic states (145 atoms): 1,102 s on 32 vCPUs (AMD EPYC).", "r²SCAN relaxation of the perfect supercell, and band edges in the primitive cell, in our DFT code (144 atoms): 20 s on 32 vCPUs (AMD EPYC).", "two points in the RPA on HSE06's orbitals in our DFT code, in the small cell, 2 runs (97 atoms): 257 to 488 s each on one H200."]}